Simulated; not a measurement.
{"formula": "Rb2InSb2", "space_group": "C2/m", "property": "plasma frequency and Fermi velocity", "method": {"name": "r²SCAN+rVV10", "program": "The DFT code and BoltzTraP2 26.3.1", "known_error": "In our tests on 28 metals, its plasma frequencies missed the measured ones by 13% in the median and were mostly too high, most of all in the magnets Fe and FeSn, at 1.7 and 2.6 times the measured."}, "notes": ["BoltzTraP2 interpolated the bands from 2905 irreducible k-points. The sums over the Fermi surface are at 300 K, without spin–orbit coupling. The plasma frequency is Drude's, unscreened. All electrons are taken to have one mean free path λ, which isn't calculated. Correlations that make electrons heavier are left out."], "caution": "Some of these results are doubtful; see the notes after them.", "values": {"plasma_frequency_eV": 0.86, "rms_fermi_velocity_1e5_m_per_s": 1.8, "resistivity_times_mean_free_path_1e-16_ohm_m2": 146, "lowest_plasma_frequency_eV": 0.37, "highest_plasma_frequency_eV": 1.36, "resistivity_times_mean_free_path_along_best_axis_1e-16_ohm_m2": 63.5, "resistivity_times_mean_free_path_along_worst_axis_1e-16_ohm_m2": 551}, "structure": {"cell": {"a": 14.138, "b": 5.036, "c": 11.996, "beta": 119.12}, "sites": [["Rb", "4i", 0.0096, 0, 0.1632], ["Rb", "4i", 0.18, 0, 0.5921], ["In", "4i", 0.3024, 0, 0.1472], ["Sb", "4i", 0.3282, 0, 0.9208], ["Sb", "4i", 0.49, 0, 0.6153]], "relaxed_in": "r²SCAN+rVV10", "starting_structure": "a calculated one from the Alexandria database"}, "ground_state": {"method": "r²SCAN+rVV10", "program": "dft", "energy_above_hull_meV_per_atom": 45, "magnetic_order": "none"}, "notes_on_the_results": {"notes": ["The plasma frequency is 1.36 eV along b, 0.49 at 5° from c and 0.37 at 5° from the normal to the bc plane, with a root mean square of 0.86. On their own k-mesh, these sums have 0.33 states per eV and atom at the Fermi level.", "The resistivity times λ is 63.5 × 10⁻¹⁶ Ω m² along b, 327 at 10° from the normal to the ab plane and 551 at 10° from a, with a harmonic mean of 146.", "In this method it has few carriers, whose number rests on a slight overlap of the bands, so these figures are only rough."]}, "run_times": {"this_property": ["r²SCAN+rVV10 single point with band energies, 10 runs (10 atoms, 135 k-points): from 8 s (bands at 69 k-points) to 3.0 min (bands at 1,256 k-points) on 16 vCPUs, summing to 8.1 min.", "BoltzTraP2, band interpolation and Boltzmann transport, 5 runs (10 atoms, 4 bands): from 3 s (69 irreducible k-points) to 62 s (2,905 irreducible k-points) on 4 vCPUs (AMD EPYC), summing to 80 s.", "Together these used 2.3 vCPU-hours."]}}